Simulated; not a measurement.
{"formula": "CaLaZn2Si2", "space_group": "P-3m1", "property": "plasma frequency and Fermi velocity", "method": {"name": "r²SCAN", "program": "The DFT code and BoltzTraP2 26.3.1", "known_error": "In our tests on 28 metals, its plasma frequencies missed the measured ones by 13% in the median and were mostly too high, most of all in the magnets Fe and FeSn, at 1.7 and 2.6 times the measured."}, "notes": ["BoltzTraP2 interpolated the bands from 198 irreducible k-points. The sums over the Fermi surface are at 300 K, without spin–orbit coupling. The plasma frequency is Drude's, unscreened. All electrons are taken to have one mean free path λ, which isn't calculated. Correlations that make electrons heavier are left out."], "structure": {"cell": {"a": 4.197, "c": 8.593}, "sites": [["Ca", "1a", 0, 0, 0], ["La", "1b", 0, 0, 0.5], ["Zn", "2d", "1/3", "2/3", 0.2506], ["Si", "2d", "1/3", "2/3", 0.7517]], "relaxed_in": "r²SCAN", "starting_structure": "a calculated one from the Open Quantum Materials Database"}, "values": {"plasma_frequency_eV": 2.65, "rms_fermi_velocity_1e5_m_per_s": 3.67, "resistivity_times_mean_free_path_1e-16_ohm_m2": 28.2, "lowest_plasma_frequency_eV": 1.45, "highest_plasma_frequency_eV": 3.08, "resistivity_times_mean_free_path_along_best_axis_1e-16_ohm_m2": 21.3, "resistivity_times_mean_free_path_along_worst_axis_1e-16_ohm_m2": 82.1}, "ground_state": {"method": "r²SCAN", "program": "dft", "energy_above_hull_meV_per_atom": 0, "magnetic_order": "none"}, "notes_on_the_results": {"notes": ["The plasma frequency is 3.08 eV in the ab plane and 1.45 along c, with a root mean square of 2.65. On their own k-mesh, these sums have 0.44 states per eV and atom at the Fermi level.", "The resistivity times λ is 21.3 × 10⁻¹⁶ Ω m² in the ab plane and 82.1 along c, with a harmonic mean of 28.2."]}, "run_times": {"this_property": ["r²SCAN single point with band energies, 2 runs (6 atoms, 450 k-points): 13 s (bands at 69 k-points) and 18 s (bands at 198 k-points) on 4 vCPUs (AMD EPYC).", "r²SCAN single point with band energies (6 atoms, 450 k-points, bands at 320 k-points): 9 s on 16 vCPUs (AMD EPYC).", "BoltzTraP2, band interpolation and Boltzmann transport, 2 runs (6 atoms, 4 bands): 5 s (69 irreducible k-points) and 5 s (198 irreducible k-points) on 4 vCPUs (Intel Xeon).", "Together these used 5.1 vCPU-minutes."]}}